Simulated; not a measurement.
{"formula": "Li2BeCl4", "space_group": "Pnma", "property": "dielectric response", "method": {"name": "r²SCAN perturbation theory, at 0 K", "program": "dft", "known_error": "In our tests against measurements, in r²SCAN, electronic permittivities of main-group and closed-shell compounds were typically 4% too high (65 crystals), and static ones under 20 were 4% off (85, mostly measured at room temperature)."}, "notes": ["The indices and the reflectance, at normal incidence, hold well below the gap and above the vibrations, and the polarisability is by Clausius and Mossotti's relation. A single permittivity is a mean over directions, and the single index and the reflectance follow from the mean electronic permittivity. The principal indices are listed lowest first, and the birefringence is their spread.", "Tensors have x along a and y in the plane of a and b, and a Born tensor is that of the atom at its site's listed position, with a row for each direction of the field. An element's sites are numbered in the structure's order.", "The listed frequencies are harmonic, at Γ and transverse, with each degenerate set given once. Stability away from Γ wasn't calculated.", "The remaining notes are on the crystal's structure and ground state.", "The gap of a halide in r²SCAN is typically 25 to 35% too narrow, by our tests."], "values": {"static_permittivity": 7.6, "electronic_permittivity": 2.73, "ionic_permittivity": 4.87, "refractive_index": 1.65, "principal_refractive_indices": [1.645, 1.649, 1.666], "birefringence": 0.02, "reflectance_below_the_gap": 0.061, "electronic_polarisability_Å3_per_formula_unit": 11.5, "static_permittivity_tensor": [[7.49, 0, 0], [0, 8.1, 0], [0, 0, 7.22]], "electronic_permittivity_tensor": [[2.71, 0, 0], [0, 2.72, 0], [0, 0, 2.77]], "born_charges_e": [{"site": "Li1", "mean": 1.14, "tensor": [[1.01, -0.16, 0.06], [-0.13, 1.16, -0.1], [0, -0.03, 1.25]]}, {"site": "Li2", "mean": 1.22, "tensor": [[1.32, 0, 0.04], [0, 1.21, 0], [-0.01, 0, 1.14]]}, {"site": "Be", "mean": 1.75, "tensor": [[1.61, 0, 0], [0, 1.69, 0], [0, 0, 1.95]]}, {"site": "Cl1", "mean": -1.01, "tensor": [[-1.35, 0, -0.06], [0, -0.78, 0], [-0.04, 0, -0.91]]}, {"site": "Cl2", "mean": -1.05, "tensor": [[-0.75, 0, 0], [0, -0.75, 0], [0.01, 0, -1.64]]}, {"site": "Cl3", "mean": -1.03, "tensor": [[-0.92, 0.24, 0.05], [0.26, -1.27, -0.06], [0.05, -0.05, -0.9]]}], "infrared_active_frequencies_cm-1": [61, 95, 97, 125, 129, 133, 135, 160, 161, 168, 172, 189, 190, 192, 202, 207, 211, 216, 226, 229, 234, 248, 256, 261, 275, 291, 301, 302, 347, 357, 501, 529, 577, 586, 604], "permittivity_that_each_adds": [0.07, 0.01, 0.01, 0.0, 0.01, 0.55, 0.07, 0.22, 0.0, 0.16, 0.0, 0.06, 0.55, 0.13, 0.02, 0.01, 0.44, 0.76, 0.02, 0.16, 0.4, 0.23, 0.01, 0.03, 0.1, 0.29, 0.06, 0.01, 0.02, 0.02, 0.18, 0.13, 0.04, 0.11, 0.0], "other_optical_frequencies_cm-1": [52, 77, 78, 90, 92, 94, 105, 108, 109, 116, 117, 124, 124, 127, 129, 129, 141, 150, 155, 155, 182, 184, 185, 195, 200, 200, 204, 207, 213, 219, 222, 228, 244, 245, 251, 294, 295, 304, 331, 499, 505, 508, 534, 538, 573, 583], "highest_polar_longitudinal_frequency_cm-1": 641}, "structure": {"cell": {"a": 12.469, "b": 7.301, "c": 5.792}, "sites": [["Li", "4a", 0, 0, 0], ["Li", "4c", 0.2317, 0.25, 0.4904], ["Be", "4c", 0.4114, 0.25, 0.8967], ["Cl", "4c", 0.0633, 0.25, 0.7389], ["Cl", "4c", 0.4096, 0.25, 0.2426], ["Cl", "8d", 0.1633, 0.5269, 0.2571]], "relaxed_in": "r²SCAN", "starting_structure": "a calculated one from the Materials Cloud three-dimensional crystals database, as copied in the data set Massive Atomic Diversity"}, "ground_state": {"method": "r²SCAN", "program": "dft", "energy_above_hull_meV_per_atom": 0, "magnetic_order": "none"}, "notes_on_the_results": {"notes": ["Of the 4.87 that the ions add to the mean permittivity, 0.76 comes from the vibration at 216 cm⁻¹ (kinetic energy 72% Li and 26% Cl), 0.55 from that at 190 cm⁻¹ (63% Cl and 37% Li) and 0.55 from that at 133 cm⁻¹ (51% Cl and 49% Li). The polar vibrations' mean frequency, weighted by what each adds and taken over inverse squares, is 200 cm⁻¹. That leaves out those under 133 cm⁻¹, which together add only 0.10.", "The lowest optical vibration's kinetic energy is 89% Cl, and the highest one's 87% Be.", "The structure's symmetry forbids piezoelectricity."]}, "run_times": {"this_property": ["r²SCAN DFPT Γ-point phonons, permittivity and Born charges with their ground state (28 atoms, 16 k-points, further k-points of its own for the field's response): 97 s on 16 vCPUs (Intel Xeon)."]}}